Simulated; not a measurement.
{"formula": "Li2BaMg2Si2", "space_group": "R-3m", "property": "plasma frequency and Fermi velocity", "method": {"name": "r²SCAN", "program": "The DFT code and BoltzTraP2 26.3.1", "known_error": "In our tests on 28 metals, its plasma frequencies missed the measured ones by 13% in the median and were mostly too high, most of all in the magnets Fe and FeSn, at 1.7 and 2.6 times the measured."}, "notes": ["BoltzTraP2 interpolated the bands from 1008 irreducible k-points. The sums over the Fermi surface are at 300 K, without spin–orbit coupling. The plasma frequency is Drude's, unscreened. All electrons are taken to have one mean free path λ, which isn't calculated. Correlations that make electrons heavier are left out."], "caution": "Some of these results are doubtful; see the notes after them.", "structure": {"cell": {"a": 4.567, "c": 26.178}, "sites": [["Li", "6c", 0, 0, 0.4303], ["Ba", "3a", 0, 0, 0], ["Mg", "6c", 0, 0, 0.1357], ["Si", "6c", 0, 0, 0.2413]], "relaxed_in": "r²SCAN", "starting_structure": "a measured one from the Crystallography Open Database"}, "values": {"plasma_frequency_eV": 0.68, "rms_fermi_velocity_1e5_m_per_s": 2.58, "resistivity_times_mean_free_path_1e-16_ohm_m2": 288, "lowest_plasma_frequency_eV": 0.67, "highest_plasma_frequency_eV": 0.69, "resistivity_times_mean_free_path_along_best_axis_1e-16_ohm_m2": 278, "resistivity_times_mean_free_path_along_worst_axis_1e-16_ohm_m2": 313}, "ground_state": {"method": "r²SCAN", "program": "dft", "energy_above_hull_meV_per_atom": 0, "magnetic_order": "none"}, "notes_on_the_results": {"notes": ["The plasma frequency is 0.69 eV in the ab plane and 0.67 along c, with a root mean square of 0.68.", "The resistivity times λ is 278 × 10⁻¹⁶ Ω m² in the ab plane and 313 along c, with a harmonic mean of 288.", "In this method it has few carriers, whose number rests on a slight overlap of the bands, so these figures are only rough.", "The remaining notes are on the crystal's structure and ground state.", "The ground state's bands, in r²SCAN, touch or overlap only slightly, and that functional can close a real gap."]}, "run_times": {"this_property": ["r²SCAN single point with band energies, 2 runs (7 atoms, 338 k-points): 10 s (bands at 58 k-points) and 13 s (bands at 144 k-points) on 4 vCPUs (AMD EPYC).", "r²SCAN single point with band energies, 5 runs (7 atoms, 338 k-points): from 8 s (bands at 320 k-points) to 16 s (bands at 1,008 k-points) on 16 vCPUs (AMD EPYC), summing to 53 s.", "BoltzTraP2, band interpolation and Boltzmann transport, 4 runs (7 atoms, 5 bands): from 2 s (58 irreducible k-points) to 7 s (1,008 irreducible k-points) on 4 vCPUs (AMD EPYC), summing to 14 s.", "Together these used 17 vCPU-minutes."]}}